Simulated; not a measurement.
{"formula": "KVO3", "space_group": "Pbcm", "property": "effective masses", "method": {"name": "r²SCAN without spin–orbit coupling or phonons, as the bare bands' conductivity masses, averaged over each edge's carriers at 300 K", "program": "The DFT code and BoltzTraP2 26.3.1"}, "notes": ["A carrier's mass is the harmonic mean over directions.", "The distance to the next band is the least at one k-point, among the states within 0.1 eV of the edge.", "Coordinates of k are in the reciprocal axes of the conventional cell.", "The remaining notes are on the crystal's structure and ground state.", "In a chromate or an alkali metal's vanadate, the gap in r²SCAN can be too wide, as four were by 15 to 23% in our tests."], "caution": "Some of these results are doubtful; see the notes after them.", "structure": {"cell": {"a": 5.189, "b": 10.683, "c": 5.653}, "sites": [["K", "4d", 0.0616, 0.1041, 0.25], ["V", "4d", 0.4761, 0.8396, 0.25], ["O", "4c", 0.4126, 0.25, 0], ["O", "4d", 0.1594, 0.851, 0.25], ["O", "4d", 0.3932, 0.4787, 0.25]], "relaxed_in": "r²SCAN", "starting_structure": "a measured one from the Crystallography Open Database"}, "values": {"electron_mass_mₑ": 5.2, "electron_masses_by_direction_mₑ": {"along c": 2.2, "along b": 14, "along a": 19}, "electron_density_of_states_mass_mₑ": 6.1, "effective_density_of_conduction_states_at_300_K_per_cm3": 3.8e+20, "conduction_bottom_at": "zone-boundary point k = (0.5, 0, 0)", "distance_to_the_next_conduction_band_eV": 0.0, "hole_mass_mₑ": 4.5, "hole_masses_by_direction_mₑ": {"along a": 2.2, "along b": 9.2, "along c": 12}, "hole_density_of_states_mass_mₑ": 8.3, "effective_density_of_valence_states_at_300_K_per_cm3": 6e+20, "valence_top_at": "near k = (0.5, 0, 0.33)", "distance_to_the_next_valence_band_eV": 0.0}, "ground_state": {"method": "r²SCAN", "program": "dft", "energy_above_hull_meV_per_atom": 0, "magnetic_order": "none"}, "notes_on_the_results": {"notes": ["HSE06 puts the valence top at zone-boundary point k = (0.5, 0, 0), so the holes' masses may differ from these."], "on_the_method": {"known_error": "We have no test on bands as narrow as its electrons' and holes', whose masses depend strongly on the functional, and whose real carriers often hop as small polarons."}}, "run_times": {"this_property": ["r²SCAN single point with band energies, 5 runs (20 atoms, 36 k-points): from 8 s (bands at 42 k-points) to 20 s (bands at 320 k-points) on 16 vCPUs (AMD EPYC), summing to 72 s.", "r²SCAN single point with band energies (20 atoms, 36 k-points, bands at 1 k-point): 9 s on 4 vCPUs (AMD EPYC).", "BoltzTraP2, band interpolation and Boltzmann transport (20 atoms, 10 bands, 511 irreducible k-points): 4 s on 4 vCPUs (AMD EPYC).", "Together these used 20 vCPU-minutes."]}}